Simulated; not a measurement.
{"formula": "In3BiSe", "space_group": "P2_1/m", "property": "band gap", "method": {"name": "HSE06, without phonons or spin–orbit coupling, but for the values that name the coupling", "program": "dft", "known_error": "In our tests HSE06 closed several narrow gaps, of up to 0.3 eV, and an optical one of 0.75 eV. A zero can also be false where the real crystal has a lower symmetry."}, "notes": ["The calculation keeps the crystal's symmetry, so it could miss a gap that needs orbitals or charges to order, or atoms to pair."], "caution": "The crystal's structure or ground state is in some doubt; see the notes after the results.", "values": {"band_gap_eV": 0.0, "band_gap_with_spin_orbit_eV": 0.0}, "structure": {"cell": {"a": 6.88, "b": 4.4, "c": 10.348, "beta": 107}, "sites": [["In", "2e", 0.0309, 0.25, 0.1896], ["In", "2e", 0.3118, 0.25, 0.5364], ["In", "2e", 0.6664, 0.25, 0.9767], ["Bi", "2e", 0.4709, 0.25, 0.2182], ["Se", "2e", 0.9736, 0.25, 0.6491]], "relaxed_in": "r²SCAN+rVV10", "starting_structure": "a calculated one from the Alexandria database"}, "ground_state": {"method": "r²SCAN+rVV10", "program": "dft", "energy_above_hull_meV_per_atom": 61, "band_gap_eV": 0.0, "band_gap_with_spin_orbit_eV": 0.0, "magnetic_order": "none"}, "notes_on_the_results": {"notes": ["The bands touch, cross or nearly do, so any gap is under 0.05 eV.", "The band edges aren't followed once the gap has closed, so how far the bands overlap or have crossed is unknown.", "When HSE06 is made self-consistent with spin–orbit coupling, any gap is still under 0.05 eV.", "The remaining notes are on the crystal's structure and ground state.", "The ground state's bands, in r²SCAN+rVV10, touch or overlap only slightly, and that functional can close a real gap."]}, "run_times": {"this_property": ["HSE06 single point with band energies (10 atoms, 50 k-points, bands at 12 k-points): 4.0 min on 16 vCPUs (Intel Xeon).", "HSE06+SOC single point with band energies (10 atoms, 50 k-points, bands at 3 k-points): 14 min on 32 vCPUs (AMD EPYC).", "Together these used 8.4 vCPU-hours."]}}